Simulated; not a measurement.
{"title": "Li dissolved in θ-TaN", "series": ["Guests in θ-TaN, between the sites", "Guests in θ-TaN, on the Ta site", "Li in conducting nitrides, between the sites", "Li in conducting nitrides, on a metal's site"], "method": "Plane-wave PAW DFT in our DFT code, in a neutral periodic cell of the ideal crystal, of fixed size, at 0 K, with no zero-point energy or spin–orbit coupling. The learned potential PET-OMat-S 1.0 proposed starting structures, and gives none of the values. r²SCAN relaxed them with quicker settings: a 2×2×2 k-mesh, a smearing of 0.2 eV, coarser grids, larger cores for a host's late metals, and plane waves that fade out around 390 eV. r²SCAN's energies are single points at those structures, on a 6×6×6 mesh (interpolated from a coarser one) with that cutoff at 510 eV and a search for lower electronic and magnetic states, and are extrapolated from a smearing of 0.1 eV to none. PBEsol, RPBE and optB86b-vdW gave single points on the coarse mesh, with spin only where r²SCAN has moments and with those structures stretched to each one's own lattice, and take r²SCAN's correction for the mesh. Tantalum has 13 valence electrons.", "definitions": "A solution energy is that of putting one guest atom in the crystal, and is positive where that costs energy. The guest comes from body-centred cubic Li. A removed host atom goes to a reservoir at either of two limits. Each is where the host meets that pure element (body-centred cubic Ta; N₂ gas) or, if that comes first, where the other element's vacancies cost nothing. Each method has its own limits, which are named as in r²SCAN. These are outer bounds, which ignore antisites, the host's other compounds and any that the guest would form. A relaxation volume is by how much the defect would swell the crystal at a fixed shape (which the bulk modulus also assumes), from the cell's pressure. The strain energy is roughly what that swelling would take off the solution energy, and hasn't been taken off. A route's highest saddle includes the making of any vacancy, and so is its activation energy in equilibrium, along its easiest direction. Routes and sites that aren't listed aren't compared, and may be lower.", "known_errors": "These solution energies haven't been checked against measurements. Interstitials' barriers in compounds haven't been checked against measurements. In compounds, activation energies were on average 51% off the measured ones, and 9 of 10 were too high. That misses our mark for the values. In tests, a final mesh 1.6 times as dense moved 9 solution energies by 0.03 eV on average (0.9% of their size, and 0.06 eV at most). Cells of twice the size moved 15 solution energies by 0.05 eV on average (1.4% of their size, and 0.19 eV at most). VASP in our DFT code's place moved 9 solution energies by 0.01 eV on average (0.3% of their size, and 0.03 eV at most).", "doubts": ["Some of these results are doubtful; see the notes after them."], "host": {"name": "θ-TaN", "structure": "WC type", "space_group": "P-6m2 (187)", "r²SCAN lattice constants, Å": [2.936, 2.936, 2.885], "r²SCAN bulk modulus, GPa": 357, "supercell": "128 sites, at least 11.54 Å from their images", "formation energy, eV per atom": {"r²SCAN": -1.33, "PBEsol": -1.33, "RPBE": -0.94, "optB86b-vdW": -1.33}, "r²SCAN mean Bader charges, e": {"Ta": 1.66, "N": -1.66}, "r²SCAN chemical potentials, in eV from the pure elements'": {"Ta-rich": {"Ta": 0.0, "N": -2.65}, "N-rich": {"Ta": -2.65, "N": 0.0}}}, "sites": {"on the Ta site": {"solution energy, eV": {"against pure Ta": {"r²SCAN": 2.24, "PBEsol": 2.3, "RPBE": 1.92, "optB86b-vdW": 2.25}, "Ta-rich": {"r²SCAN": 2.24, "PBEsol": 2.3, "RPBE": 1.92, "optB86b-vdW": 2.25}, "N-rich": {"r²SCAN": -0.42, "PBEsol": -0.36, "RPBE": 0.03, "optB86b-vdW": -0.41}}, "agreement": "r²SCAN, PBEsol, RPBE and optB86b-vdW put its value against pure Ta from 1.92 to 2.30 eV, a spread of 17% of r²SCAN's value.", "in r²SCAN": {"guest's nearest atoms' distances, Å": {"N": [2.29, 2.29, 2.29, 2.29, 2.29, 2.29], "Ta": [2.81, 2.81, 2.91, 2.91, 2.92, 2.92, 2.92, 2.92]}, "guest's Bader charge, e": 0.87, "guest's Bader volume, Å³": 2.9, "guest's moment, μB": 0.02, "relaxation volume, Å³": -2.5, "those distances in the perfect crystal, Å": {"N": [2.23, 2.23, 2.23, 2.23, 2.23, 2.23], "Ta": [2.88, 2.88]}, "guest's distance from the site, Å": 0.0, "largest move of a host atom, Å": 0.08, "strain energy of the fixed cell, eV": 0.01, "atoms around the guest (x y z from it, Å)": "N -1.52 -0.88 1.47; N 0.00 1.76 1.47; N -1.52 -0.88 -1.47; N 1.52 -0.88 1.47; N 0.00 1.76 -1.47; N 1.52 -0.88 -1.47; Ta 0.00 0.00 2.81; Ta 0.00 0.00 -2.81; Ta -2.91 -0.02 0.00; Ta -1.44 2.53 0.00; Ta -1.47 -2.52 0.00; Ta 1.45 2.53 0.00; Ta 2.92 -0.02 0.00; Ta 1.48 -2.52 0.00"}}, "added, as an interstitial": {"solution energy, eV": {"r²SCAN": 3.18, "PBEsol": 3.07, "RPBE": 3.21, "optB86b-vdW": 3.07}, "agreement": "r²SCAN, PBEsol, RPBE and optB86b-vdW put it from 3.07 to 3.21 eV, a spread of 4% of r²SCAN's value.", "in r²SCAN": {"form": "The guest lies off the sites, 1.69 Å from the nearest.", "guest's nearest atoms' distances, Å": {"N": [1.74, 1.74, 1.74]}, "guest's moment, μB": 0.0, "relaxation volume, Å³": 5.7, "atoms around the guest (x y z from it, Å)": "N 1.51 0.87 0.00; N -1.51 0.87 0.00; N 0.00 -1.74 0.00; Ta 0.00 1.75 1.48; Ta 1.51 -0.87 1.48; Ta -1.52 -0.87 1.48; Ta 1.51 -0.87 -1.48; Ta 0.00 1.75 -1.48; Ta -1.52 -0.88 -1.48; N 1.47 0.85 2.89; N -1.47 0.85 2.89; N 0.00 -1.70 2.89; N 1.47 0.85 -2.89; N -1.47 0.85 -2.89; N 0.00 -1.70 -2.89; N 0.00 3.40 0.00; N 2.94 -1.70 0.00; N -2.94 -1.70 0.00", "strain energy of the fixed cell, eV": 0.03}}}, "compared": {"Ta-rich": {"lowest of these sites": {"r²SCAN": "Ta site", "PBEsol": "Ta site", "RPBE": "Ta site", "optB86b-vdW": "Ta site"}, "each route's highest saddle over the guest on its lowest site, eV": {"as an interstitial": {"r²SCAN": 6.54, "PBEsol": 6.33, "RPBE": 6.6, "optB86b-vdW": 6.29}, "by Ta vacancies": {"r²SCAN": 5.66, "PBEsol": 5.9, "RPBE": 4.96, "optB86b-vdW": 5.81}}, "lowest of these routes": {"r²SCAN": "by Ta vacancies", "PBEsol": "by Ta vacancies", "RPBE": "by Ta vacancies", "optB86b-vdW": "by Ta vacancies"}}, "N-rich": {"lowest of these sites": {"r²SCAN": "Ta site", "PBEsol": "Ta site", "RPBE": "Ta site", "optB86b-vdW": "Ta site"}, "each route's highest saddle over the guest on its lowest site, eV": {"as an interstitial": {"r²SCAN": 9.2, "PBEsol": 9.0, "RPBE": 8.49, "optB86b-vdW": 8.96}, "by Ta vacancies": {"r²SCAN": 3.01, "PBEsol": 3.23, "RPBE": 3.07, "optB86b-vdW": 3.14}}, "lowest of these routes": {"r²SCAN": "by Ta vacancies", "PBEsol": "by Ta vacancies", "RPBE": "by Ta vacancies", "optB86b-vdW": "by Ta vacancies"}}}, "notes_on_the_results": {"doubts": ["The final run for the guest on the Ta site fell 0.13 eV into another electronic or magnetic state, and the atoms weren't relaxed again.", "The route by Ta vacancies has doubts, which its own record lists."]}, "run_times": ["r²SCAN relaxation of the perfect supercell, in our DFT code (128 atoms): 56 s on 16 vCPUs (AMD EPYC).", "r²SCAN single points at the full cutoff, on the fine mesh with a search for lower electronic states, and on the coarse mesh, in our DFT code, 4 runs (128 to 129 atoms): 532 to 3,644 s each on 16 vCPUs (AMD EPYC, AMD EPYC 9755, Intel Xeon).", "single points in PBEsol, RPBE, optB86b-vdW, in our DFT code, 3 runs (128 to 129 atoms): 117 to 2,828 s each on 8 vCPUs (AMD EPYC, Intel Xeon).", "relaxations of a reference crystal or molecule in each functional, in our DFT code, 8 runs (1 to 2 atoms): 4 to 23 s each on 8 vCPUs (AMD EPYC).", "a search for single sites' forms with the learned potential PET-OMat-S 1.0, which only proposes structures (128 atoms): 101 s on 4 vCPUs (AMD EPYC).", "r²SCAN relaxations of one site, in our DFT code (128 atoms): 80 s on 8 vCPUs (AMD EPYC).", "a search for forms and paths with the learned potential PET-OMat-S 1.0, which only proposes structures (129 atoms): 513 s on 8 vCPUs (Intel Xeon).", "a stretch of the search for the lowest path, which is many r²SCAN relaxations and elastic bands, in our DFT code, 4 runs (129 atoms): 2 to 3,347 s each on 16 vCPUs (AMD EPYC, AMD EPYC 9755, Intel Xeon).", "a search for forms and paths with the learned potential PET-MAD-S 1.6, which only proposes structures (129 atoms): 1,001 s on 8 vCPUs (AMD EPYC)."]}